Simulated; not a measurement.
{"formula": "Ba2RhN", "space_group": "I-42d", "property": "electric field gradients and quadrupole couplings", "method": {"name": "r²SCAN+rVV10", "program": "dft", "known_error": "In our tests on 74 crystals, none a known magnet or with a U, 83 quadrupole couplings lay typically 10% from the measured ones, but small ones can be far off, and in four salts with nearly degenerate d orbitals Fe's Mössbauer splittings were mostly 1.6 to 3 times too large."}, "notes": ["The gradients are for atoms at rest. Vzz is the tensor's principal value of largest size. A coupling is the size of eQVzz/h, for the isotope's tabulated quadrupole moment Q (Stone, IAEA, INDC(NDS)-0833, 2021).", "The gradients are those of the magnetic state, whose order, uneven filling of the orbitals or slight distortion can give a site a gradient or an asymmetry that the structure's symmetry forbids. Where it makes a site's atoms differ, the largest is given. An NQR line leaves out the hyperfine field of that order, which would split it."], "caution": "Some of these results are doubtful; see the notes after them.", "structure": {"cell": {"a": 11.143, "c": 3.818}, "sites": [["Ba", "8d", 0.4581, 0.25, 0.125], ["Rh", "4a", 0, 0, 0], ["N", "4b", 0, 0, 0.5]], "relaxed_in": "r²SCAN+rVV10", "starting_structure": "a calculated one from the Alexandria database"}, "values": {"sites": {"Ba": {"Vzz_1e21_V_per_m2": -25.5, "asymmetry": 0.04, "isotope": "137Ba", "quadrupole_coupling_size_MHz": 146, "highest_NQR_line_MHz": 72.9}, "Rh": {"Vzz_1e21_V_per_m2": -17.9, "asymmetry": 0.0}, "N": {"Vzz_1e21_V_per_m2": -3.57, "asymmetry": 0.0, "Vzz_axis": "along c (towards a neighbouring Rh)", "isotope": "14N", "quadrupole_coupling_size_MHz": 1.77, "highest_NQR_line_MHz": 1.33}}}, "ground_state": {"method": "r²SCAN+rVV10", "program": "dft", "energy_above_hull_meV_per_atom": 28, "magnetic_order": "ferromagnetic", "kind_of_order_is_decided_in_this_method": false}, "notes_on_the_results": {"notes": ["By Löwdin's projections, N's p orbital along the axis of Vzz holds 1.44 electrons, and the two across it 1.33 each on average. These counts move charge from anions to cations, so they compare only between sites with like neighbours, and to about 0.03 electron. In our tests an imbalance of under 0.2 electron followed the gradient poorly.", "At Ba and Rh, a coarser mesh of k-points may change the gradient by up to a quarter, or by 0.04 × 10²¹ V/m² where it is small.", "The remaining notes are on the crystal's structure and ground state.", "Another structure of this formula, one from Alexandria in space group P4/mmm, lies 23 meV per atom below the crystal.", "The magnetic order is undecided, since the lowest states are too close to rank with confidence. DFT often gives a metal weak moments that the real one lacks, so this one's may not be real."]}, "run_times": {"this_property": ["r²SCAN+rVV10 single point with electric field gradients, 2 runs (8 atoms, spin-polarised): 72 s (768 k-points) and 1.9 min (2,187 k-points) on 16 vCPUs (AMD EPYC).", "r²SCAN+rVV10 single point, 2 runs (8 atoms, 375 k-points, spin-polarised): 48 to 67 s each on 16 vCPUs (AMD EPYC).", "Together these used 81 vCPU-minutes."]}}